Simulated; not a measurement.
{"formula": "La2TaIr3Si4", "space_group": "P-4m2", "property": "orbital make-up of the electronic states", "method": {"name": "r²SCAN, with Löwdin's projections of the states", "program": "our DFT code", "known_error": "In our tests on 61 crystals, our DFT code and VASP agreed within 0.05 eV on a centre and 1 point on a share nine times in ten, but another choice of orbitals often changes a share by 10 to 60% of itself, and typically moves a centre by 0.1 eV, or by 0.3 for an early metal's d and 0.7 for a metal's p."}, "notes": ["Our DFT code projects the states on free atoms' orbitals, made orthogonal by Löwdin's method, and our own script averages over energy, so counts and shares are approximate.", "A shell's centre is the mean energy of the middle 80% of its filled states, over all its element's atoms, and its marks are the means around their 10% and 90% points. Its count includes its share of the bonds, so a formally empty shell has one too.", "Energies are from the Fermi level, and states are counted down to −12 eV, or −17 for La 5d, Ta 5d and Si 3p. A shell may have gaps between its marks, so its centre is a mean and needn't be a level. Weight in a distant band can pull a mark far out, and the centre too.", "Densities of states are of both spins, and are converged to about 5%, except beside narrow peaks and in dips. Those at the Fermi level are averaged over about 0.1 eV, so beside a steep edge they take in its tail.", "The rest of the states lies in shells that aren't named, such as most elements' outer s, or in no orbital, as between the atoms. Most metals' empty p shells aren't projected on, so their neighbours' counts and shares take in part of that weight.", "The d shell of La is wide enough to take in part of the neighbours' states, so its weight in the filled states and at the Fermi level can be too high.", "The f shell of La is empty in the free atom, so its count is mixed in from other states, and its weight in the filled states and at the Fermi level depends much on the projection.", "These states are calculated without spin–orbit coupling, which would split Ir 5d and Ta 5d."], "structure": {"cell": {"a": 4.179, "c": 10.476}, "sites": [["La", "2g", 0, 0.5, 0.2607], ["Ta", "1a", 0, 0, 0], ["Ir", "1b", 0.5, 0.5, 0], ["Ir", "2g", 0, 0.5, 0.6186], ["Si", "1c", 0.5, 0.5, 0.5], ["Si", "1d", 0, 0, 0.5], ["Si", "2g", 0, 0.5, 0.8552]], "relaxed_in": "r²SCAN", "starting_structure": "a calculated one from the Alexandria database"}, "values": {"filled_shells": {"La 5d": {"electrons_per_atom": 2.2, "centre_eV": -2.94, "lower_mark_eV": -8.0, "upper_mark_eV": -0.4}, "La 4f": {"electrons_per_atom": 0.2, "centre_eV": -1.9, "lower_mark_eV": -5.3, "upper_mark_eV": -0.2}, "Ta 5d": {"electrons_per_atom": 4.0, "centre_eV": -2.45, "lower_mark_eV": -6.3, "upper_mark_eV": -0.5}, "Ir 5d": {"electrons_per_atom": 8.0, "centre_eV": -3.14, "lower_mark_eV": -5.4, "upper_mark_eV": -1.2}, "Si 3p": {"electrons_per_atom": 2.8, "centre_eV": -3.67, "lower_mark_eV": -7.2, "upper_mark_eV": -0.8}}, "states_at_the_fermi_level_per_eV_per_atom": 0.64, "mean_states_per_eV_per_atom_in_ranges_from_the_fermi_level": {"−1.5 to 0 eV": 0.6, "−0.3 to 0 eV": 0.63, "0 to 0.3 eV": 0.54, "0 to 1.5 eV": 0.56}, "shares_at_the_fermi_level_percent": {"Ir 5d": 28, "Si 3p": 24, "La 5d": 22, "Ta 5d": 13, "La 4f": 3, "the rest": 10}, "states_at_the_fermi_level_per_eV_per_atom_of_its_element": {"La 5d": 0.71, "La 4f": 0.097, "Ta 5d": 0.86, "Ir 5d": 0.6, "Si 3p": 0.39}}, "ground_state": {"method": "r²SCAN", "program": "our DFT code", "energy_above_hull_meV_per_atom": 106, "magnetic_order": "none"}, "notes_on_the_results": {"notes": ["Within 1.5 eV of the Fermi level the density of states, per eV and atom and averaged over about 0.1 eV, is highest (0.89) at +1.30 eV. It stays above half of that from +0.58 to +1.48 eV. Within 1.5 eV of the Fermi level it is lowest (0.33) at +0.40 eV."]}, "run_times": {"this_property": ["Our DFT code, r²SCAN single point with density of states (10 atoms, 324 k-points, 1,792-point k-mesh for the density of states): 26 s on 16 vCPUs (AMD EPYC)."]}}